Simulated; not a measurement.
{"material": "amorphous Hf₂Si₂O₅N₂", "defect": "Ge in place of Si", "method": "These results are calculated by density functional theory, in the hybrid HSE06 unless a key names another functional. The film is modelled by 6 periodic cells, with no surface, which were chosen from 12 for a low energy, a wide gap and few dangling bonds. First the learned potential PET-MAD-S 1.6 quenched them from the melt at about 70 K/ps, with springs to keep hot anions from pairing. r²SCAN then aged each by keeping whichever of over 100 local disturbances lowered it, and r²SCAN+rVV10 relaxed it to zero stress. Plain r²SCAN then relaxed its atoms once more. Each site is a random Si atom of a cell. The film only relaxes about the defect, and isn't melted or annealed with it, so an impurity that was there during growth may be bonded otherwise. Our plane-wave PAW DFT code relaxed each charge at fixed volume and spin, first in r²SCAN (500 eV) from distorted starts and from the neighbouring charges' structures, and then in HSE06 (450 eV) from the best of those, at Γ. Spin–orbit coupling and zero-point motion are left out. Charged cells have Kumagai and Oba's correction, and vertical levels that of Gake et al., both in our own code, with the film's dielectric constants from perturbation theory in r²SCAN, at Γ in one to three of its cells.", "known_error": "In our tests, mostly on vacancies, H and main-group guests in oxides and nitrides, a site's thermodynamic level in HSE06 moved by 0.05 eV in VASP at the same structures (root mean square), by 0.2 in a cell four times as large, and by 0.2 with 60% more starts, which moved a mean of six sites by 0.1. Most hardly moved, and a few by 1 eV or more. Those starts moved HSE06's vertical levels by 0.4 eV, and formation energies in both HSE06 and r²SCAN by 0.2, apart from two sites in Si₃N₄. Where we compared them, HSE06's gaps of such cells lay from about 1.5 eV under measured ones (SiO₂ and AlN) to about 1 over (Nb₂O₅), so whether a level near an edge is in a real film's gap isn't settled.", "check_against_measurements": "We found no measured level of an identified defect in an amorphous nitride. In HSE06, eleven vertical levels in amorphous oxides were 0.9 eV from measured absorption, photoemission and detrapping energies (root mean square), which misses our bar of 0.6, though an absorption also has the attraction that these leave out. The error in a change was 1.2 eV, against 2.1 for predicting none. HSE06's thermodynamic levels in two silicate glasses failed against redox potentials in melts: under 80% of pairs were in order, and changes were worse than predicting none. A melt compensates each charge and these cells don't, and the errors follow the defect's charge, by about 1 eV for each unit.", "definitions": "A level is the Fermi level at which two relaxed charges are equal in energy, whatever barrier lies between them. A vertical level keeps the atoms of its first charge, and has no attraction between electron and hole. Each method's edges are its own highest filled and lowest empty levels of the same cell with nothing added. They can be tail states, and they and the film's own traps can lie on the miscoordinated atoms that a fast quench leaves. U is the level at which a charge gains an electron less that at which it loses one. It is given only at sites where every carrier is on or beside the defect, and the spin on the Ge changes in both steps with no bond between anions made or broken, so its mean needn't be the difference of the mean levels. A carrier counts as spread if under about half of it lies in a sphere of 15 atoms' volume. So small a cell can't hold a shallow, hydrogen-like state. A state with no unpaired electron is spin-restricted. Each method has its own state of each charge, which is the lowest that it found, except that one with a spread carrier has to be 0.7 eV lower to count, and one with a carrier trapped elsewhere 0.5 eV. Charges that weren't tried can be lower, as the film itself can trap further carriers. A bond is any contact within 0.45 Å of the covalent radii's sum that no third atom bridges at over 80°. Formation energies have the Fermi level at the method's own valence edge, and exchange atoms with Ge and Si. They leave out what the glass itself gained, where undoing the defect shows a gain. If the Ge held all the change, its formal valence would be the charge plus 4. An atom's spin or share is that in its Voronoi cell.", "charges_tried": ["+1", "0", "−1", "−2"], "site": "6 of 6", "place_angstrom": [3.4, 1.16, 8.24], "bonds_of_the_Si_that_was_there_in_r2scan": "O at 1.65, N at 1.69, N at 1.71, N at 1.78 Å", "the_host_cells_atoms_by_number_of_bonds_in_r2scan": {"Hf": {"5": 5, "6": 11, "7": 4}, "N": {"3": 12, "4": 8}, "O": {"2": 18, "3": 31, "4": 1}, "Si": {"4": 18, "5": 2}}, "structure_before_relaxing_made_from_the_r2scan_host": {"lattice_angstrom": [[11.024, -0.077, -0.093], [-0.079, 11.324, 0.432], [-0.09, 0.417, 10.899]], "positions_angstrom": {"Hf1": [6.09, 1.53, 8.98], "Hf2": [8.43, 10.49, 3.09], "Hf3": [1.58, 3.59, 2.9], "Hf4": [5.06, 10.51, 1.46], "Hf5": [4.3, 9.34, 9.01], "Hf6": [10.62, 0.95, 1.78], "Hf7": [9.83, 2.17, 5.11], "Hf8": [8.04, 10.81, 10.85], "Hf9": [10.64, 4.67, 10.72], "Hf10": [9.04, 4.27, 2.69], "Hf11": [8.97, 3.08, 8.25], "Hf12": [4.2, 6.08, 1.06], "Hf13": [1.22, 7.35, 8.74], "Hf14": [5.39, 2.86, 1.69], "Hf15": [4.66, 0.62, 5.71], "Hf16": [7.58, 7.58, 1.77], "Hf17": [5.88, 6.02, 4.32], "Hf18": [6.83, 9.03, 6.54], "Hf19": [0.62, 0.16, 7.28], "Hf20": [3.32, 4.26, 9.53], "N21": [4.47, 4.18, 0.36], "N22": [9.35, 8.42, 0.52], "N23": [6.38, 4.64, 5.89], "N24": [2.34, 3.89, 4.8], "N25": [6.11, 8.58, 8.34], "N26": [2.77, 8.55, 7.94], "N27": [10.35, 4.59, 8.78], "N28": [3.22, 1.87, 6.71], "N29": [10.28, 10.21, 2.36], "N30": [0.1, 7.03, 10.56], "N31": [4.55, 11.36, 8.29], "N32": [3.53, 11.46, 4.35], "N33": [8.59, 0.63, 0.89], "N34": [2.95, 11.33, 1.57], "N35": [6.99, 7.4, 5.27], "N36": [7.08, 9.57, 1.71], "N37": [0.62, 6.29, 7.1], "N38": [1.99, 0.59, 9.16], "N39": [8.11, 6.02, 3.23], "N40": [8.09, 1.12, 8.86], "O41": [8.86, 3.36, 10.31], "O42": [8.59, 8.53, 3.56], "O43": [5.82, 3.94, 3.45], "O44": [9.76, 11.42, 6.86], "O45": [5.31, 10.02, 5.45], "O46": [4.89, 7.45, 10.23], "O47": [0.99, 9.53, 0.45], "O48": [0.25, 1.16, 10.98], "O49": [2.34, 5.95, 9.48], "O50": [0.98, 5.07, 1.56], "O51": [7.14, -0.26, 6.49], "O52": [7.63, 3.17, 1.69], "O53": [4.08, 6.22, 5.09], "O54": [8.42, 1.95, 6.56], "O55": [4.57, 9.25, 2.95], "O56": [1.57, 3.82, 7.44], "O57": [10.68, 3.61, 3.78], "O58": [8.69, 10.21, 8.87], "O59": [9.91, 6.76, 5.06], "O60": [10.83, 1.75, 8.39], "O61": [9.41, 0.84, 3.57], "O62": [9.27, 7.57, 8.9], "O63": [6.63, 5.94, 8.47], "O64": [1.45, 6.4, 4.51], "O65": [0.75, 8.58, 5.9], "O66": [3.11, 8.83, 5.13], "O67": [4.48, 4.62, 7.97], "O68": [5.93, 1.95, 5.16], "O69": [1.47, 3.31, 10.19], "O70": [11.08, 9.4, 8.26], "O71": [7.42, 7.37, 10.6], "O72": [0.76, 1.85, 5.85], "O73": [6.83, 3.38, 8.17], "O74": [10.47, 2.99, 1.45], "O75": [3.44, 2.48, 2.37], "O76": [6.36, 2.54, 10.73], "O77": [8.83, 8.86, 6.69], "O78": [1.34, 1.47, 2.88], "O79": [6.04, 11.15, 10.55], "O80": [9.16, 5.91, 11.56], "O81": [8.17, 3.26, 4.29], "O82": [3.55, 10.05, 10.79], "O83": [10.08, 3.82, 6.45], "O84": [5.72, 6.71, 2.21], "O85": [4.07, 2.23, 9.29], "O86": [0.35, 7.68, 2.18], "O87": [5.6, 0.86, 1.91], "O88": [3.16, 5.25, 2.84], "O89": [2.58, 7.16, 0.89], "O90": [2.0, 10.73, 6.64], "Si91": [8.4, 0.37, 7.3], "Si92": [9.38, 7.33, 10.55], "Si93": [4.08, 9.84, 4.34], "Si94": [0.16, 4.71, 7.44], "Si95": [0.42, 7.02, 5.6], "Si96": [2.19, 9.13, 6.43], "Si97": [6.04, 4.7, 7.55], "Si98": [2.03, 2.91, 6.14], "Si99": [2.28, 10.51, 0.27], "Si100": [2.82, 5.51, 4.44], "Si101": [0.88, 1.87, 9.71], "Si102": [1.08, 6.67, 1.13], "Si103": [9.5, 8.98, 8.13], "Si104": [6.31, 7.25, 9.37], "Si105": [10.78, 8.97, 1.37], "Si106": [2.92, 0.9, 2.57], "Si107": [7.98, 2.14, 0.44], "Si108": [8.48, 7.16, 4.46], "Si109": [6.6, 3.36, 4.82], "Ge110": [3.4, 1.16, 8.24]}}, "gap_in_hse06_ev": 4.27, "gap_in_r2scan_ev": 3.34, "levels": [{"charges": "+1/0", "above_valence_edge_in_hse06_ev": 0.26, "below_conduction_edge_in_hse06_ev": 4.02, "above_valence_edge_in_r2scan_ev": -0.27, "notes_on_hse06": ["Here the spin changes on the atoms beside the Ge, and hardly on the Ge itself."]}, {"charges": "0/−1", "above_valence_edge_in_hse06_ev": 3.75, "below_conduction_edge_in_hse06_ev": 0.52, "above_valence_edge_in_r2scan_ev": 2.99}, {"charges": "−1/−2", "above_valence_edge_in_hse06_ev": 3.2, "below_conduction_edge_in_hse06_ev": 1.07, "above_valence_edge_in_r2scan_ev": 2.56}, {"charges": "0/−2", "above_valence_edge_in_hse06_ev": 3.48, "below_conduction_edge_in_hse06_ev": 0.8, "above_valence_edge_in_r2scan_ev": 2.78}], "vertical_levels": [{"from_charge": "+1", "to_charge": "0", "above_valence_edge_in_hse06_ev": 1.53, "below_conduction_edge_in_hse06_ev": 2.74}, {"from_charge": "−1", "to_charge": "0", "above_valence_edge_in_hse06_ev": 1.97, "below_conduction_edge_in_hse06_ev": 2.3}, {"from_charge": "−1", "to_charge": "−2", "above_valence_edge_in_hse06_ev": 4.6, "below_conduction_edge_in_hse06_ev": -0.33, "notes_on_hse06": ["Here it lies within the conduction band."]}, {"from_charge": "−2", "to_charge": "−1", "above_valence_edge_in_hse06_ev": 1.9, "below_conduction_edge_in_hse06_ev": 2.37}], "u_by_charge_in_hse06_ev": {"−1": -0.55}, "states_in_hse06": [{"charge": "+1", "unpaired_electrons": 1, "carriers": "on or beside the defect", "lowest_of_the_charges_tried_at_fermi_levels": "below 0.26 eV", "formation_energy_in_r2scan_ev": 3.33, "correction_included_in_hse06_ev": 0.21, "bonds_of_the_added_Ge": "O at 1.77, N at 1.79, N at 1.84, N at 1.88 Å", "atoms_with_most_spin": [{"atom": "N28", "spin": 0.86, "from_the_added_atom_angstrom": 1.9, "bonds": "Si at 1.76, Ge at 1.88, Hf at 2.38 Å"}], "other_minima": [{"uncorrected_energy_over_this_in_hse06_ev": -0.4, "unpaired_electrons": 1, "carriers": "some trapped elsewhere in the film"}], "unpaired_electrons_tried_in_either_method": [1], "starts": {"HSE06": 4, "r²SCAN": 9}, "largest_force_ev_per_angstrom": 0.033, "relaxed_positions_of_atoms_that_moved_over_0.15_angstrom": {"Hf15": [5.02, 0.48, 5.66], "Hf19": [0.49, 0.1, 7.37], "N28": [3.28, 1.87, 6.52], "N31": [4.65, 11.28, 8.2], "O45": [5.55, 10.0, 5.21], "O66": [3.29, 8.92, 5.34], "O90": [1.99, 10.8, 6.8], "Ge110": [3.34, 1.01, 8.18]}}, {"charge": "0", "unpaired_electrons": 0, "lowest_of_the_charges_tried_at_fermi_levels": "above 0.26 eV and below 3.48 eV", "formation_energy_in_r2scan_ev": 3.05, "bonds_of_the_added_Ge": "O at 1.79, N at 1.80, N at 1.81, N at 1.86 Å", "unpaired_electrons_tried_in_either_method": [0], "starts": {"HSE06": 1, "r²SCAN": 8}, "largest_force_ev_per_angstrom": 0.024, "relaxed_positions_of_atoms_that_moved_over_0.15_angstrom": {"N28": [3.35, 1.92, 6.56]}}, {"charge": "−1", "unpaired_electrons": 1, "carriers": "on or beside the defect", "formation_energy_in_r2scan_ev": 6.05, "correction_included_in_hse06_ev": 0.08, "bonds_of_the_added_Ge": "O at 1.83, N at 1.86, N at 1.90, N at 2.06, Hf at 2.81 Å", "atoms_with_most_spin": [{"atom": "Ge110", "spin": 0.27}, {"atom": "N38", "spin": 0.2, "from_the_added_atom_angstrom": 2.1, "bonds": "Si at 1.75, Si at 1.77, Ge at 2.06, Hf at 2.32 Å"}, {"atom": "N28", "spin": 0.19, "from_the_added_atom_angstrom": 1.9, "bonds": "Si at 1.69, Ge at 1.90, Hf at 2.07 Å"}, {"atom": "Hf19", "spin": 0.16, "from_the_added_atom_angstrom": 2.8, "bonds": "O at 1.97, O at 1.99, O at 2.20, O at 2.20, O at 2.27, N at 2.32, Ge at 2.81 Å"}], "unpaired_electrons_tried_in_either_method": [1], "starts": {"HSE06": 1, "r²SCAN": 13}, "largest_force_ev_per_angstrom": 0.034, "relaxed_positions_of_atoms_that_moved_over_0.15_angstrom": {"Hf15": [4.85, 0.64, 5.63], "N28": [3.55, 2.09, 6.35], "N38": [1.85, 0.47, 9.35], "O45": [5.49, 10.01, 5.3], "O47": [0.98, 9.48, 0.6], "O48": [0.1, 1.17, 11.04], "O66": [3.24, 8.86, 5.26], "O68": [6.16, 1.86, 4.94], "Ge110": [3.22, 1.17, 7.98]}}, {"charge": "−2", "unpaired_electrons": 0, "carriers": "on or beside the defect", "lowest_of_the_charges_tried_at_fermi_levels": "above 3.48 eV", "formation_energy_in_r2scan_ev": 8.61, "correction_included_in_hse06_ev": 0.43, "bonds_of_the_added_Ge": "O at 1.87, N at 1.92, N at 1.92, Hf at 2.67 Å", "other_minima": [{"uncorrected_energy_over_this_in_hse06_ev": 0.78, "unpaired_electrons": 2, "carriers": "some trapped elsewhere in the film"}], "unpaired_electrons_tried_in_either_method": [0, 2], "starts": {"HSE06": 2, "r²SCAN": 21}, "largest_force_ev_per_angstrom": 0.037, "relaxed_positions_of_atoms_that_moved_over_0.15_angstrom": {"Hf2": [8.27, 10.54, 3.11], "Hf5": [4.33, 9.5, 9.01], "Hf15": [4.87, 0.7, 5.57], "Hf19": [0.77, 0.21, 7.48], "N24": [2.23, 4.02, 4.72], "N28": [3.66, 2.2, 6.18], "N29": [10.15, 10.2, 2.47], "N31": [4.61, 11.4, 8.1], "N38": [1.66, 0.33, 9.47], "O42": [8.43, 8.58, 3.58], "O44": [9.88, 11.49, 6.95], "O45": [5.59, 10.05, 5.21], "O47": [0.98, 9.41, 0.78], "O48": [-0.08, 1.24, 11.06], "O64": [1.5, 6.54, 4.46], "O66": [3.34, 8.87, 5.32], "O68": [6.28, 1.82, 4.88], "O81": [8.28, 3.37, 4.32], "O86": [0.19, 7.57, 2.26], "Si98": [2.16, 2.97, 6.02], "Si99": [2.2, 10.41, 0.38], "Si101": [0.8, 1.76, 9.85], "Si105": [10.67, 8.92, 1.52], "Ge110": [3.2, 1.28, 7.8]}}]}